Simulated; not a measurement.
{"film": "amorphous In–Ga oxide (In:Ga = 2:1)", "defect": "an oxygen vacancy", "method": "Plane-wave PAW DFT in VASP 6.6.1, with the potentials In_d, Ga_d_GW, Zn, O and H, at 450 eV, in a periodic amorphous cell of about 72 metal atoms, made self-consistent at the one k-point (¼, ¼, ¼). Each run begins with a rough one in PBEsol, which in a charged cell gives a BRMIX warning, as it starts from neutral atoms. Every run is a single point at a structure that r²SCAN relaxed in our DFT code, in a cell that a learned potential had quenched. A defect's structure is a minimum from a search about one site. It needn't be the lowest there, nor its charge the stable one. The cell has one defect for about 100 O, and a uniform background cancels any charge. Its O are matched to the perfect film's by the least movement, which also names any vacant site, and a distance from the defect is from the nearest of that site and its H. r²SCAN and LAK are meta-GGAs, and HSE06 is a screened hybrid. A shift is a core electron's binding energy, as XPS sees it, less its element's mean in the perfect cell. An initial-state shift has no hole, and is that of the depth of r²SCAN's 1s level, for the metals too. A shift with the hole comes from the cost in total energy of taking an electron from one atom's O 1s, In 3d, Ga 2p or Zn 2p shell and out of the cell, while the valence electrons relax, without spin, and the atoms and the other core electrons are held. That cost less the 1s level's depth is set against its mean over eight O, or two atoms of that metal, drawn at random from the perfect cell, and the difference is added to the initial-state shift. A defect's cell is aligned with the perfect one on the levels of the half of the atoms that lie furthest from the defect. The atoms described are any hydroxyl's O, the nearest metal to any H on metal and, where electrons are trapped, the nearby metal or pair of metals whose spheres gain most s electrons in r²SCAN. Beside an H, those must also match the metals that hold the electrons in our DFT code. If that leaves no O or no metal, the most changed one is added, which is that within 4 Å whose 1s level the defect moves most, up or down. In, Ga and Zn count as bonded to O within 2.65, 2.35 and 2.5 Å, and to H within 2.45, 2.2 and 2.25, and H to O within 1.3.", "film's_making": "The film is modelled by 8 cubic, periodic and stoichiometric cells of 180 atoms, with no surface and no hydrogen of their own. A learned potential cooled each from a melt, at 10 K/ps from 1,900 to 700 K, at no pressure. r²SCAN relaxed the cells to zero pressure, though a cube keeps a shear stress of about 1 GPa, and aged them: it put a vacancy (neutral, and +2) or a proton at each O, or a hydride beside each metal atom, relaxed, undid that and relaxed again, and kept any form that was over 0.04 eV lower with no O–O or metal–metal bond. A wider search can still find lower ones. A sputtered or ALD film isn't made so, and its structure may differ.", "known_errors": "An initial-state shift can have the wrong sign beside a defect: in our first 450 or so defects, r²SCAN's hole added 0.4 to 1.0 eV at a hydroxyl, and took 0.3 to 1.0 eV from a metal with trapped electrons, 0.2 ± 0.1 from a hydride's metal and 0.1 ± 0.2 from an O beside a vacancy. Beside a charged defect that was alone, with no free carriers, the shifts would be roughly 0.2 eV higher for each positive charge and lower for each negative one, which can be 100% of them, and that isn't added. The few drawn atoms leave the zero of the shifts with a hole unsure by about 0.04 eV, or 8% of a shift of 0.5 eV. In five defects' cells, a cutoff of 600 eV or four k-points moved r²SCAN's shifts by at most 0.01 eV, or 2% of their mean size. Between gases, such shifts were within about 5% of those of PySCF with all electrons, though each metal had only two or three gases. No larger cell was tried, and no second code has repeated a film.", "lab_check": "Against hydroxyls' measured O 1s shifts in eight crystalline hydroxides and oxyhydroxides, r²SCAN's were 14% (0.16 eV) off on average, mostly too small, which passes our bar of 25%. LAK's and HSE06's were 12% off. In amorphous InGaZnO₄, ZnGa₂O₄ and ZnAl₂O₄, seven separations of O 1s from a metal's line, less the same in that metal's own oxide, were 92% (0.23 eV) off in r²SCAN, which misses that bar, though the sources themselves scatter by 0.1 to 0.3 eV. The shifts of metal–metal bonds in GaSe and InSe had the right sign and were 33% too small, but are too few for a test. No shift at a vacancy or a hydride was checked.", "series": "XPS shifts: oxygen vacancies in amorphous In–Ga oxide (In:Ga = 2:1)", "cell": {"name": "cell 5, site 123", "atoms_with_no_defect": "In48 Ga24 O108", "side_Å": 13.2, "film's_density_g/cm³": 6.44}, "charge": "0", "metals_about_the_vacant_site_in_the_perfect_film": "In4", "atoms_within_4_Å_of_the_defect_or_described_below,_by_their_numbers_in_this_cell,_xyz_in_Å": "the vacant site: 0.00 0.00 0.00; In 11: 0.84 -0.95 -1.33; In 8: -1.16 1.36 -0.64; In 44: -1.27 -0.94 1.82; In 16: 1.94 0.92 1.22; O 144: -0.11 -2.52 -0.11; O 136: 0.14 2.34 1.03; O 174: 2.51 -0.63 -0.03; O 83: 0.32 0.31 2.62; O 105: -2.46 0.53 0.89; O 154: 2.10 0.33 -2.68; O 170: -0.45 2.74 -2.04; Ga 55: -0.58 2.05 2.77; O 117: -2.85 0.63 -1.96; O 140: -2.73 -2.20 0.68; Ga 63: -1.74 -3.29 -0.70; O 178: 3.14 2.21 0.01; O 82: -0.67 -0.15 -3.82; O 94: -2.64 -2.10 -1.93; In 4: -3.82 -0.72 -0.30; Ga 54: -2.25 -0.76 -3.17; O 177: -0.89 -2.75 2.74; O 151: -2.30 3.25 -0.19", "about_this_form": ["In r²SCAN this form's highest filled level lies 0.3 to 0.7 eV under the conduction edge. ", "The perfect film here is a lower form of the cell, to which the search for this defect led, though the drawn atoms are the first form's."], "atoms": [{"line": "O 1s of atom 83", "is": "the most changed O within 4 Å", "neighbours_(and_how_many_O_each_metal_has)": "Ga at 1.97 Å (4 O), In at 2.17 Å (5 O), In at 2.22 Å (6 O), In at 2.24 Å (5 O)", "from_the_defect_Å": 2.65, "in_the_perfect_film": "Ga at 1.94 Å (4 O), In at 2.17 Å (5 O), In at 2.18 Å (6 O), In at 2.24 Å (6 O)", "moved_from_there_Å": 0.24, "initial-state_shift_in_r²SCAN_eV": 0.94, "of_which_the_change_from_the_perfect_film_eV": 0.32, "shift_with_the_hole_eV": {"r²SCAN": 0.69, "LAK": 0.69, "HSE06": 0.71}}, {"line": "In 3d of atom 11", "is": "a metal with a share of the trapped electrons", "neighbours": "O at 2.14, 2.20, 2.20 and 2.25 Å; nearest metal In at 3.13 Å", "from_the_defect_Å": 1.84, "in_the_perfect_film": "O at 2.11, 2.11, 2.11, 2.14 and 2.17 Å; nearest metal Ga at 3.26 Å", "moved_from_there_Å": 0.4, "s_electrons_gained_in_r²SCAN": 0.1, "initial-state_shift_in_r²SCAN_eV": 0.21, "of_which_the_change_from_the_perfect_film_eV": 0.18, "shift_with_the_hole_eV": {"r²SCAN": -0.46, "LAK": -0.47, "HSE06": -0.5}}, {"line": "In 3d of atom 8", "is": "a metal with a share of the trapped electrons", "neighbours": "O at 2.10, 2.18, 2.26, 2.26 and 2.33 Å; nearest metal In at 3.13 Å", "from_the_defect_Å": 1.9, "in_the_perfect_film": "O at 2.07, 2.13, 2.13, 2.14, 2.24 and 2.31 Å; nearest metal In at 3.23 Å", "moved_from_there_Å": 0.33, "s_electrons_gained_in_r²SCAN": 0.07, "initial-state_shift_in_r²SCAN_eV": 0.03, "of_which_the_change_from_the_perfect_film_eV": 0.38, "shift_with_the_hole_eV": {"r²SCAN": -0.55, "LAK": -0.58, "HSE06": -0.6}}], "other_atoms_within_4_Å": {"columns": "the atom (and its neighbours), its distance from the defect in Å, its initial-state shift in r²SCAN, and the change in that from the perfect film, in eV", "rows": ["In 44 (5 O, was 6 O) 2.41 0.30 0.24", "In 16 (6 O) 2.47 0.41 0.18", "O 144 (In2Ga) 2.53 0.00 0.16", "O 136 (In3Ga) 2.56 0.42 0.25", "O 174 (In2Ga) 2.59 -0.07 0.25", "O 105 (In3Ga) 2.67 0.07 0.17", "O 154 (In4) 3.43 -0.18 -0.16", "O 170 (In3) 3.45 -0.45 -0.10", "Ga 55 (4 O) 3.49 0.46 0.07", "O 117 (In2Ga2) 3.51 0.33 -0.20", "O 140 (In3Ga) 3.57 0.11 -0.05", "Ga 63 (5 O) 3.79 0.05 0.13", "O 178 (In2Ga) 3.84 -0.25 0.04", "O 82 (In2Ga) 3.88 -0.02 -0.10", "O 94 (In2Ga2) 3.88 0.01 0.08", "In 4 (7 O) 3.90 0.15 -0.06", "Ga 54 (4 O) 3.96 0.12 0.01", "O 177 (In4) 3.98 0.20 0.01", "O 151 (In3Ga) 3.99 -0.02 -0.01"]}, "initial-state_shifts_in_r²SCAN_of_the_cell's_107_O": {"mean_change_from_the_perfect_film_of_the_14_within_4_Å_eV": 0.05, "greatest_eV": {"here": 0.99, "at_the_same_sites_in_the_perfect_film": 1.04}, "number_over_+0.8_eV": {"here": 2, "at_the_same_sites_in_the_perfect_film": 1}}, "mean_seconds_for_one_hole_on_16_vCPUs,_with_the_last_two_starting_from_r²SCAN's_orbitals": {"the start in PBEsol": 290, "r²SCAN": 452, "LAK": 588, "HSE06": 2392}, "run_times": ["r²SCAN ground state, with core levels and field gradients, in VASP, 2 runs (179 to 180 atoms): 489 to 559 s each on 16 vCPUs (AMD EPYC, Intel Xeon).", "single points with a core hole in r²SCAN, then LAK, then HSE06, in VASP, 3 runs (179 atoms): 3,144 to 4,424 s each on 16 vCPUs (AMD EPYC, Intel Xeon).", "LAK ground state, with core levels and field gradients, in VASP (179 atoms): 1,110 s on 16 vCPUs (AMD EPYC).", "HSE06 ground state, with core levels and field gradients, in VASP (179 atoms): 2,741 s on 16 vCPUs (AMD EPYC)."]}